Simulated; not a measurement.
{"formula": "CdZn4Se5", "space_group": "R3m", "property": "point defect", "of": {"defect": "Cr on Zn's site", "site": ["Zn", "3a", 0, 0, 0.7998]}, "method": {"name": "r²SCAN supercell at one k-point, searched from several starting structures in PBEsol, corrected for its size, and set against HSE06's band edges", "program": "VASP 6.6.1, with our DFT code for the band edges and the permittivity, and pydefect 0.10.1 for the correction", "known_error": "Twenty-nine levels of Ti to Cu, nearly all in tetrahedral semiconductors, were 0.2 eV from measured ones on average, but both in gaps of over 3.5 eV were 0.8 too high; formation energies were 0.5 eV off for Schottky and Frenkel pairs, nearly all in halides, and a like calculation of neutral oxygen vacancies was 0.8 eV off."}, "notes": ["The remaining notes are on the crystal's structure and ground state.", "The gap in r²SCAN is typically 20 to 30% too narrow, by our tests."], "caution": "Some of these results are doubtful; see the notes after them.", "values": {"host_band_gap_eV": 1.91, "stable_charges": [1, 0, -1], "further_charges_may_be_stable": true, "transition_levels": [{"charges": "+1/0", "above_valence_band_eV": 0.54, "below_conduction_band_eV": 1.37}, {"charges": "0/-1", "above_valence_band_eV": 1.73, "below_conduction_band_eV": 0.18}], "formation_energy_with_fermi_level_at_valence_band_top_eV": {"+2": 0.65, "+1": 0.26, "0": 0.8, "-1": 2.53}, "formation_energy_with_fermi_level_in_mid_gap_eV": 0.8, "growth_for_these_energies": {"favours_the_defect": "most", "chemical_potentials_from_elements_at_0_K_eV": {"Cr": 0.0, "Zn": -0.24}, "in_equilibrium_with": ["the phases into which the crystal would decompose, in its place", "elemental Cr", "solid ZnSe from the Materials Project", "solid ZnCr₂Se₄ from the Materials Project"]}, "unpaired_electrons": {"+1": 3, "0": 4, "-1": 5}, "capture_of_a_carrier": {"charge_before": 1, "captures": "electron", "zero_phonon_line_eV": 1.37, "relaxation_energy_eV": 0.29, "mean_phonon_energy_meV": 23, "huang_rhys_factor": 12.5, "classical_barrier_to_nonradiative_capture_eV": 1.02, "emission_peak_if_radiative_eV": 1.08, "emission_width_at_300_K_eV": 0.3}}, "structure": {"cell": {"a": 4.061, "c": 50.14}, "sites": [["Cd", "3a", 0, 0, 0], ["Zn", "3a", 0, 0, 0.1979], ["Zn", "3a", 0, 0, 0.4018], ["Zn", "3a", 0, 0, 0.5958], ["Zn", "3a", 0, 0, 0.7998], ["Se", "3a", 0, 0, 0.0526], ["Se", "3a", 0, 0, 0.2468], ["Se", "3a", 0, 0, 0.4507], ["Se", "3a", 0, 0, 0.6445], ["Se", "3a", 0, 0, 0.8487]], "relaxed_in": "r²SCAN", "starting_structure": "a calculated one from the Alexandria database"}, "ground_state": {"method": "r²SCAN", "program": "our DFT code", "energy_above_hull_meV_per_atom": 17, "magnetic_order": "none"}, "notes_on_the_results": {"notes": ["Charges from +4 to −2 were calculated, in a supercell of 70 atoms whose images lie 10.7 Å apart. There, at one mean-value k-point, away from Γ, VASP relaxed 41 defect structures with PBEsol, and then, with r²SCAN, the best at each charge that the defect held. A relaxation stops, often at its first step in the second functional, once it is predicted to gain under 4 meV more in the first or 8 meV in the second, and that gain is counted. One that runs out of steps may have up to 50 meV left. The size correction (after Kumagai and Oba) uses a static permittivity of 9.6 to 9.8 by axis. Of three sites it is on the one that is lowest at a charge of +4, by 0.15 and 0.29 eV in PBEsol. Its other charges were started only there, and on another site its levels may differ. Of the four sites that Zn has, only three were calculated.", "Aligned by the mean electrostatic potential, HSE06's valence-band top lies 0.30 eV below r²SCAN's, and its conduction-band bottom 0.22 eV above r²SCAN's, whose gap is 1.39 eV with the supercell's settings. Unless it is said below, a deep level stays put while those edges move, so its depth changes by that edge's shift.", "At a charge of +1, with three unpaired electrons and 89% of the atoms' spin on one Cr, it has 4 Se at 2.46 Å, where Zn had 4 Se at 2.47 Å. At a charge of 0, with four unpaired electrons and 95% of the atoms' spin on one Cr, it has 4 Se at 2.52 to 2.55 Å, where Zn had 4 Se at 2.47 Å. At a charge of −1, with five unpaired electrons and 94% of the atoms' spin on one Cr, it has 4 Se at 2.56 Å, where Zn had 4 Se at 2.47 Å.", "These energies put the crystal 17 meV per atom above its competing phases of other formulas, which is within the functional's error, so it is taken as level with them, which narrows the chemical potentials' range or fixes them.", "At a charge of +1 the defect can capture an electron from the conduction-band bottom, which frees 1.37 eV. The atoms then move, by 3.3 amu^½ Å in mass-weighted distance, and give 0.29 eV to phonons, so the emission peaks at 1.08 eV. Of that relaxation, 0.08 eV is the correction for the cell's size, mostly for the ions' polarisation beyond it. The motion and its forces are only those within the cell. By the forces that set off that motion, the phonons' mean energy is 23 meV, and so the Huang–Rhys factor is 13. That makes the band 0.19 eV wide at half its height in the cold, and 0.30 eV at 300 K. The two states' parabolas cross 1.0 eV up, which is the classical barrier to capture without light. Any error in HSE06's gap passes into these energies. Stiff modes rule the phonons' mean energy, so the Huang–Rhys factor is a lower bound. This isn't the light of a transition within Cr's own d or f shells, which wasn't calculated. In our tests in GaN, this method's emission peaks were 0.15 to 0.9 eV too low.", "Where Cr has a partly filled d or f shell, its levels are less sure, since r²SCAN misplaces such a shell. At a charge of +2 a state with four unpaired electrons lay lowest in PBEsol, but had some of its charge in a band. So the one that was kept, with two unpaired electrons, may be an excited state, and that charge more stable than it seems.", "With the Fermi level at the valence-band top, the formation energy is 2.96 eV at a charge of +4 and 8.72 eV at −2. By these runs those charges are never stable, and in a larger cell the defect may not keep them.", "At a charge of +2, where it isn't stable, the last carriers may be the band's own, which only so small a cell holds near the defect. The level (0/−1) lies inside r²SCAN's own conduction band, and would leave the gap if it moved with that edge to HSE06's. Only the nearest neighbours are listed, so longer bonds may be left out.", "The remaining notes are on the crystal's structure and ground state.", "Another structure of this formula, one from the Materials Project in space group I-4m2, lies 8 meV per atom below the crystal."]}, "run_times": {"this_property": ["Our DFT code, r²SCAN single point (10 atoms, 49 k-points): 9 s on 4 vCPUs (AMD EPYC).", "Our DFT code, HSE06 single point (10 atoms, 100 k-points): 84 s on 16 vCPUs (AMD EPYC).", "Our DFT code, r²SCAN single point with band energies (10 atoms, 100 k-points, bands at 4 k-points): 11 s on 4 vCPUs (AMD EPYC).", "Our DFT code, r²SCAN DFPT Γ-point phonons, permittivity and Born charges with their ground state (10 atoms, 121 k-points, further k-points of its own for the field's response): 79 s on 16 vCPUs (AMD EPYC).", "pydefect, finite-size charge corrections, 43 runs: 2 to 3 s each on 4 vCPUs, summing to 1.7 min.", "Its runs, timed or not, include those on the perfect crystal, and any on an element, but not those behind its hull of competing phases."]}}